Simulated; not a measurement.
{"material": "amorphous Si₁O₀.₈N₀.₈ on 4H-SiC", "family": "amorphous insulators on GaN and silicon carbide", "design": {"channel": "4H-SiC", "host": "Si", "guest": null, "share": 0.4, "nitrogen": 0.5}, "what": "one cell of amorphous Si₁O₀.₈N₀.₈", "formula": "N38O39Si48", "method": "Quenched from the melt with the learned potential PET-MAD, which also gave the vibrations, and relaxed with its cell in r²SCAN (our DFT code). The gap with vibrations is from one snapshot, so its difference from the gap at rest is noisy. A gap is at Γ. It passes over one filled level for every 20 anions, and up to as many empty ones that are spread over fewer than ten atoms. The optical permittivity is from r²SCAN in VASP.", "check_against_measurements": {"summary": "Barriers for holes were compared with 18 photoemission values from three groups, mostly of simple oxides on GaN. A change of insulator within one group's values was 0.63 eV off, against 1.03 eV for predicting no change, but among the metal oxides alone it was hardly better than predicting no change. Barriers for electrons failed the same check (1.6 eV off, no better than no change), and oxynitrides, the interface's own dipole and the other properties are unchecked.", "properties": {"barrier for holes": {"bar": "missed, with an error in a change of 0.63 eV, where 0.5 was allowed and predicting no change gives 1.03", "least_change_taken_as_resolved": "0.65 eV"}}, "failed": {"barrier for electrons": "an error in a change of 1.63 eV, against a bar of 0.50 and 1.60 for predicting no change"}}, "known_limit": "Against 12 measured cases on GaN and SiC, ten of this method's conduction edges were within about 0.8 eV, as often high as low. MgO's was about 3 eV too low, and that of an oxide of Al and Ti 1.5 eV too high. So a change in the barrier for electrons between insulators was no better than predicting none.", "caveats": ["By our own rule, a cell is partly crystallised if its cations' strongest Bragg peak is over half a perfect crystal's. Glassy ones have 0.15 to 0.4 of it, and some lie between.", "The hybrid's gaps of these glasses can miss those of real films by about 2 eV either way. Silica's is 9.9 eV against a measured 8.9 (Afanas'ev and Stesmans, 2000), and MgO's barriers on GaN are 2.3 eV for holes and 0.1 for electrons, against a measured 1.2 and 2.8 (Supardan and colleagues, 2019)."], "quench_ps": 13.8, "partly_crystallised": false, "density_g_cm3": 2.521, "optical_permittivity_zz": 2.88, "gap_ev": {"r2scan": 3.558, "hse06": 4.483, "dielectric_dependent_pbe0": 6.093, "dielectric_dependent_pbe0_with_vibrations": 6.287}, "cations": {"Si": {"anions_around": 3.938, "median_bond_angstrom": 1.689}}, "largest_force_left_ev_angstrom": 0.032, "structure_from_learned_potential": {"lattice_angstrom": [[11.822, 0.0, 0.0], [0.0, 11.822, 0.0], [0.0, 0.0, 11.822]], "sites_fractional": [["N", 0.2047, 0.0141, 0.2598], ["O", 0.101, 0.6994, 0.4427], ["O", 0.073, 0.6223, 0.122], ["O", 0.4222, 0.5244, 0.3353], ["Si", 0.9894, 0.0483, 0.6677], ["Si", 0.0132, 0.2154, 0.4844], ["Si", 0.7293, 0.7198, 0.9986], ["Si", 0.9257, 0.143, 0.2684], ["O", 0.7181, 0.397, 0.2311], ["O", 0.9968, 0.1037, 0.7934], ["Si", 0.7626, 0.965, 0.9769], ["Si", 0.5526, 0.2696, 0.4553], ["Si", 0.5176, 0.943, 0.2356], ["N", 0.4608, 0.7395, 0.7426], ["O", 0.9992, 0.5031, 0.4689], ["N", 0.7831, 0.2668, 0.6833], ["O", 0.7983, 0.5352, 0.392], ["Si", 0.8025, 0.3273, 0.147], ["Si", 0.9678, 0.801, 0.6332], ["Si", 0.2371, 0.0484, 0.1192], ["O", 0.3923, 0.754, 0.9677], ["Si", 0.2636, 0.311, 0.0658], ["Si", 0.9334, 0.1332, 0.911], ["Si", 0.0039, 0.9607, 0.0704], ["N", 0.3006, 0.1804, 0.1301], ["Si", 0.6537, 0.5026, 0.1697], ["Si", 0.8179, 0.4993, 0.9732], ["Si", 0.5588, 0.5355, 0.9891], ["N", 0.4644, 0.9416, 0.8735], ["O", 0.8136, 0.0882, 0.3196], ["N", 0.5268, 0.2028, 0.5924], ["N", 0.9094, 0.9255, 0.6761], ["O", 0.0046, 0.2316, 0.9741], ["Si", 0.7221, 0.1709, 0.7717], ["O", 0.9776, 0.0265, 0.2033], ["O", 0.7314, 0.2205, 0.1037], ["N", 0.8941, 0.697, 0.2486], ["N", 0.6887, 0.1874, 0.4657], ["Si", 0.3578, 0.4309, 0.8446], ["Si", 0.6475, 0.4887, 0.5774], ["O", 0.7521, 0.9203, 0.8469], ["N", 0.0049, 0.8268, 0.0743], ["N", 0.4135, 0.5701, 0.5668], ["Si", 0.5338, 0.288, 0.7119], ["Si", 0.4086, 0.8791, 0.7635], ["Si", 0.3956, 0.5111, 0.2001], ["Si", 0.1149, 0.5644, 0.4417], ["O", 0.1134, 0.0233, 0.6173], ["Si", 0.2935, 0.0116, 0.3762], ["O", 0.2936, 0.1303, 0.4518], ["N", 0.4562, 0.5366, 0.8873], ["O", 0.1831, 0.5414, 0.5567], ["N", 0.927, 0.1339, 0.5702], ["N", 0.1325, 0.3523, 0.1258], ["O", 0.195, 0.2968, 0.3469], ["O", 0.6824, 0.62, 0.2318], ["N", 0.8888, 0.4062, 0.0561], ["O", 0.3013, 0.597, 0.1504], ["Si", 0.6206, 0.0884, 0.5665], ["N", 0.6153, 0.0539, 0.2365], ["Si", 0.4348, 0.47, 0.4601], ["Si", 0.1938, 0.3921, 0.252], ["Si", 0.1995, 0.9136, 0.6013], ["O", 0.1162, 0.0426, 0.0505], ["N", 0.2977, 0.3596, 0.9446], ["O", 0.0373, 0.891, 0.3642], ["N", 0.6331, 0.6261, 0.6071], ["Si", 0.7718, 0.4045, 0.7197], ["O", 0.1026, 0.8106, 0.6302], ["O", 0.5156, 0.2152, 0.1159], ["N", 0.5156, 0.5157, 0.1275], ["N", 0.4738, 0.2508, 0.3416], ["N", 0.8989, 0.3122, 0.4646], ["O", 0.4129, 0.9893, 0.3127], ["Si", 0.4165, 0.8922, 0.9959], ["N", 0.2357, 0.9012, 0.4561], ["N", 0.8961, 0.022, 0.9952], ["N", 0.7906, 0.4676, 0.5933], ["Si", 0.8744, 0.4574, 0.4743], ["Si", 0.4969, 0.6836, 0.6107], ["O", 0.8152, 0.4591, 0.8359], ["N", 0.1658, 0.5229, 0.3097], ["Si", 0.6854, 0.074, 0.36], ["N", 0.6056, 0.6736, 0.9479], ["O", 0.5081, 0.7878, 0.518], ["N", 0.6303, 0.9832, 0.4637], ["N", 0.03, 0.1347, 0.3668], ["O", 0.2005, 0.7554, 0.2638], ["Si", 0.2958, 0.4925, 0.6115], ["Si", 0.7852, 0.6587, 0.3228], ["O", 0.6007, 0.2206, 0.8108], ["Si", 0.4721, 0.6852, 0.8773], ["Si", 0.2505, 0.2628, 0.4681], ["Si", 0.6269, 0.1346, 0.1139], ["Si", 0.0723, 0.0102, 0.3095], ["N", 0.9227, 0.2629, 0.1975], ["N", 0.5696, 0.4142, 0.4811], ["N", 0.3358, 0.3769, 0.1898], ["Si", 0.6085, 0.8345, 0.4337], ["Si", 0.1486, 0.8091, 0.3793], ["O", 0.743, 0.8455, 0.045], ["N", 0.8855, 0.6953, 0.6101], ["Si", 0.75, 0.717, 0.575], ["N", 0.7009, 0.0568, 0.6828], ["N", 0.3317, 0.3773, 0.5173], ["O", 0.4212, 0.3412, 0.7556], ["O", 0.1311, 0.2579, 0.5418], ["N", 0.3104, 0.9183, 0.6803], ["Si", 0.0011, 0.3166, 0.0833], ["Si", 0.9577, 0.7064, 0.1249], ["O", 0.6228, 0.4111, 0.7026], ["O", 0.3068, 0.9516, 0.0538], ["O", 0.7022, 0.8302, 0.6454], ["Si", 0.1793, 0.6311, 0.2062], ["O", 0.5671, 0.8359, 0.3037], ["O", 0.8039, 0.1697, 0.878], ["Si", 0.416, 0.2434, 0.211], ["Si", 0.8176, 0.2255, 0.5475], ["Si", 0.7668, 0.9289, 0.7118], ["O", 0.5007, 0.902, 0.1079], ["N", 0.8466, 0.6406, 0.0063], ["O", 0.278, 0.4907, 0.7464], ["O", 0.658, 0.0472, 0.0118], ["N", 0.6846, 0.4738, 0.0241], ["N", 0.7269, 0.7491, 0.4325]]}, "structure_after_r2scan": {"lattice_angstrom": [[11.973, -0.19, -0.073], [-0.19, 11.79, -0.383], [-0.073, -0.383, 11.699]], "sites_fractional": [["N", 0.2022, 0.0158, 0.2573], ["O", 0.0911, 0.7051, 0.4407], ["O", 0.0717, 0.6176, 0.1177], ["O", 0.4283, 0.5236, 0.3374], ["Si", 0.9906, 0.0556, 0.6651], ["Si", 0.0144, 0.2218, 0.4873], ["Si", 0.7337, 0.7176, 0.0026], ["Si", 0.9266, 0.1451, 0.2669], ["O", 0.7095, 0.3955, 0.2314], ["O", 0.9947, 0.1139, 0.7939], ["Si", 0.7614, 0.9631, 0.973], ["Si", 0.5521, 0.2648, 0.4525], ["Si", 0.5126, 0.9388, 0.2418], ["N", 0.467, 0.7423, 0.7445], ["O", 0.0082, 0.5048, 0.4868], ["N", 0.7875, 0.2698, 0.6875], ["O", 0.8145, 0.5371, 0.3926], ["Si", 0.8004, 0.3244, 0.1555], ["Si", 0.9646, 0.8067, 0.6343], ["Si", 0.2324, 0.0438, 0.1146], ["O", 0.394, 0.7494, 0.965], ["Si", 0.2601, 0.3081, 0.0611], ["Si", 0.9298, 0.1338, 0.9123], ["Si", 0.0016, 0.9571, 0.0612], ["N", 0.2967, 0.1773, 0.121], ["Si", 0.6501, 0.4971, 0.1675], ["Si", 0.8154, 0.4949, 0.9808], ["Si", 0.5584, 0.5351, 0.9876], ["N", 0.4504, 0.9478, 0.8815], ["O", 0.8154, 0.0843, 0.3109], ["N", 0.531, 0.2002, 0.5886], ["N", 0.9067, 0.9336, 0.6717], ["O", 0.0021, 0.2328, 0.981], ["Si", 0.7238, 0.1784, 0.7748], ["O", 0.9794, 0.029, 0.1955], ["O", 0.7303, 0.2108, 0.1162], ["N", 0.9019, 0.6978, 0.2499], ["N", 0.693, 0.1863, 0.4645], ["Si", 0.3549, 0.4268, 0.842], ["Si", 0.6496, 0.4886, 0.5802], ["O", 0.7466, 0.9169, 0.8404], ["N", 0.0022, 0.8236, 0.0704], ["N", 0.422, 0.5694, 0.5701], ["Si", 0.5355, 0.2884, 0.7125], ["Si", 0.4034, 0.8765, 0.7667], ["Si", 0.3963, 0.5106, 0.2005], ["Si", 0.1166, 0.5726, 0.4469], ["O", 0.116, 0.0302, 0.6237], ["Si", 0.2892, 0.0115, 0.3763], ["O", 0.2903, 0.1345, 0.4539], ["N", 0.4563, 0.5343, 0.8844], ["O", 0.1984, 0.5643, 0.5557], ["N", 0.9305, 0.1393, 0.5702], ["N", 0.1328, 0.3531, 0.1264], ["O", 0.196, 0.296, 0.3444], ["O", 0.6899, 0.6152, 0.2322], ["N", 0.8823, 0.4049, 0.0652], ["O", 0.2999, 0.5913, 0.1553], ["Si", 0.6259, 0.0895, 0.563], ["N", 0.6105, 0.0509, 0.2393], ["Si", 0.4391, 0.4663, 0.4594], ["Si", 0.1968, 0.3917, 0.2549], ["Si", 0.197, 0.9186, 0.6034], ["O", 0.1149, 0.0365, 0.0405], ["N", 0.2937, 0.359, 0.9417], ["O", 0.033, 0.8948, 0.3567], ["N", 0.6375, 0.6278, 0.6068], ["Si", 0.7738, 0.4082, 0.7203], ["O", 0.0974, 0.8192, 0.6336], ["O", 0.5132, 0.204, 0.1137], ["N", 0.514, 0.5148, 0.1259], ["N", 0.4682, 0.2475, 0.3391], ["N", 0.9026, 0.3149, 0.4696], ["O", 0.4094, 0.9834, 0.3208], ["Si", 0.4092, 0.8893, 0.9983], ["N", 0.2271, 0.9072, 0.4555], ["N", 0.8963, 0.0189, 0.9876], ["N", 0.7903, 0.4677, 0.5946], ["Si", 0.8809, 0.4618, 0.48], ["Si", 0.5053, 0.6862, 0.61], ["O", 0.8203, 0.4611, 0.8407], ["N", 0.1636, 0.5243, 0.3121], ["Si", 0.6915, 0.0694, 0.3575], ["N", 0.6083, 0.6713, 0.951], ["O", 0.5146, 0.7832, 0.5147], ["N", 0.6387, 0.9794, 0.4591], ["N", 0.0296, 0.1386, 0.3659], ["O", 0.1955, 0.7543, 0.2632], ["Si", 0.3002, 0.5001, 0.6097], ["Si", 0.7952, 0.6564, 0.3221], ["O", 0.605, 0.2305, 0.812], ["Si", 0.4769, 0.6827, 0.8761], ["Si", 0.2484, 0.2659, 0.4673], ["Si", 0.6225, 0.1261, 0.1169], ["Si", 0.0707, 0.0128, 0.3047], ["N", 0.9217, 0.268, 0.205], ["N", 0.5703, 0.4105, 0.4807], ["N", 0.3361, 0.3742, 0.1891], ["Si", 0.6125, 0.8293, 0.4295], ["Si", 0.1386, 0.8122, 0.3763], ["O", 0.7492, 0.848, 0.0433], ["N", 0.882, 0.6977, 0.611], ["Si", 0.7504, 0.7184, 0.571], ["N", 0.7012, 0.0606, 0.6824], ["N", 0.3316, 0.3817, 0.5152], ["O", 0.4221, 0.3362, 0.7541], ["O", 0.1331, 0.2672, 0.5441], ["N", 0.3114, 0.9093, 0.6762], ["Si", 0.9974, 0.3222, 0.0914], ["Si", 0.9594, 0.7038, 0.1232], ["O", 0.6259, 0.4135, 0.7042], ["O", 0.2977, 0.9383, 0.0581], ["O", 0.7006, 0.8349, 0.6359], ["Si", 0.1768, 0.6255, 0.2054], ["O", 0.5627, 0.8302, 0.3002], ["O", 0.8022, 0.1712, 0.8839], ["Si", 0.4129, 0.24, 0.2053], ["Si", 0.8218, 0.228, 0.5493], ["Si", 0.7661, 0.9355, 0.7074], ["O", 0.4935, 0.9012, 0.1101], ["N", 0.8464, 0.6383, 0.0132], ["O", 0.279, 0.4858, 0.7435], ["O", 0.6562, 0.0393, 0.0099], ["N", 0.6802, 0.4701, 0.0207], ["N", 0.7286, 0.7456, 0.4285]]}, "run_times": ["r²SCAN and HSE06 on the channel's crystal in our DFT code (8 atoms): 8 s on 16 vCPUs (Intel Xeon).", "melt, quench and vibrations of the glass with PET-MAD, 6 runs (125 atoms): 1,807 to 3,124 s each on 4 vCPUs (AMD EPYC).", "r²SCAN relaxation of the glass in our DFT code, 5 runs (125 atoms): 89 to 434 s each on 16 vCPUs (AMD EPYC).", "levels of the glass in our DFT code, once with HSE06 and twice with dielectric-dependent PBE0, 5 runs (125 atoms): 281 to 481 s each on 16 vCPUs (AMD EPYC, Intel Xeon).", "r²SCAN relaxation of the glass in our DFT code, with no result: 279 s on 16 vCPUs (AMD EPYC).", "melt and quench of the insulator on the channel with PET-MAD, 10 runs (297 atoms): 744 to 2,793 s each on 16 vCPUs (AMD EPYC, Intel Xeon).", "r²SCAN relaxation of the stack in our DFT code, 10 runs (393 atoms): 163 to 406 s each on 16 vCPUs (AMD EPYC, Intel Xeon)."]}